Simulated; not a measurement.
{"material": "amorphous SiO₂/largely crystalline HfO₂ with an oxide layer of 75% Mg and 25% Ga", "family": "dipole layers between amorphous silica and largely crystalline hafnia", "design": {"dopant": "Ga", "codopant": "Mg", "share": 75}, "added_cations_1e14_per_cm2": {"Ga": 1.81, "Mg": 5.44}, "method": "Learned potentials made this structure. NEP89 quenched the two films, and PET-MAD relaxed them, and then, with every mass set to 25 u, melted the middle of the stack at 5000 K, held it at 3200 K for 4.5 ps, cooled it to 1400 K in 9 ps and then to 100 K, and relaxed it. r²SCAN at 500 eV (PAW, Γ point, dipole correction) then relaxed it for up to 12 steps, towards 0.12 eV/Å. Atoms tagged 0 stayed where the potentials put them, and those tagged 2 moved as one body. The undoped stacks' and crystalline oxides' values were calculated beforehand in the DFT code, with the same PAW files. A threshold shift is the vacuum step of a blank, which is the same stack with a layer of HfO₂, less this stack's.", "check_against_measurements": "This method missed its check: for six elements, differences between mean shifts were 0.32 V off, where 0.25 was allowed and predicting no change gives 0.44. That supports a large change's direction, and not its size. The other quantities are unchecked. No measured shift was compared for Ga.", "limits": "There is no silicon channel, gate metal or fixed charge, and the layer was put at the interface by hand. The potentials have no explicit long-range electrostatics. PET-MAD's energies favour large dipoles more than r²SCAN's do, so it probably exaggerates differences between layers. The slab's free faces can set its gap. The melt's height is fixed by an assumed volume for each oxide, which the added thickness mostly repeats.", "note": "This is one small glass. Its step scatters from glass to glass by 0.6 to 1.2 V, depending on the layer, so only the mean of many is a prediction. A state's shares are as the DFT code divides it among the atoms, and another division would give other shares.", "zero_of_the_shifts": "The blank only adds HfO₂ to HfO₂, which should shift nothing, yet its vacuum step lies 0.26 ± 0.05 V from that of the stack with no layer, for an unknown cause. So the zero of these shifts is unsure by about that much, and those from the blank were mostly more negative than the measured ones. This layer's mean shift is negative from the blank and positive from the stack with no layer, so the calculation doesn't show which way it moves a threshold.", "threshold_shift_of_all_cells_V": {"mean": -0.257, "standard_error": 0.077, "cells": 128, "mean_from_the_stack_with_no_layer": 0.007}, "r2SCAN": {"vacuum_step_hafnia_less_silica_eV": -0.835, "slab_gap_eV": 4.367, "highest_filled_state_shares": {"O": 0.95, "Si": 0.0, "Hf": 0.04, "Mg": 0.0, "Ga": 0.0}, "lowest_empty_state_shares": {"O": 0.39, "Si": 0.0, "Hf": 0.6, "Mg": 0.0, "Ga": 0.01}, "threshold_shift_V": -1.092, "largest_force_left_eV_per_angstrom": 0.071, "dopants": {"Ga": {"effective_coordination_number": 3.85, "oxygen_bond_angstrom": 1.849, "share_of_its_oxygens_on_Si": 0.12, "share_of_its_oxygens_on_Hf": 0.75}, "Mg": {"effective_coordination_number": 4.21, "oxygen_bond_angstrom": 2.044, "share_of_its_oxygens_on_Si": 0.56, "share_of_its_oxygens_on_Hf": 0.6}}, "Si_O_Si_bridges": 43, "oxygens_on_one_Si": 11, "O_O_bonds": 0}, "structure_from_the_learned_potentials": {"cell_angstrom": [10.5, 10.5, 28.0], "elements": "O O O O Si O O Si Si Si O O Si O O O O Si Si O O O O O Si Si O Si O O O O O Si Si Si O Si Si Si Si O O O O O O Si O O O O O O O O O O Si Si Si O O Si O O Si O O O Si O O O O O Hf O O Hf O O O O Hf O O O O O O O Hf O Hf O Hf O O Hf O O Hf Hf Hf Hf O Hf Hf O O Hf O O Hf O O O O O O Hf Hf O Hf O O O O O Hf Hf Hf O O Hf O Hf O O Hf O O O O O Mg O O O Mg Ga Mg Mg O O Mg Mg Ga O O", "tags": "10110100000110001001000101100101011111111000110110010101111011101001000121111222212212211111221112221112111221121212212121112112121222221221122211111111111111111", "positions_angstrom": [[1.992, 9.779, 10.298], [8.428, 9.501, 7.432], [1.375, 2.495, 9.548], [3.252, 9.641, 12.685], [6.46, 1.243, 5.956], [9.327, 6.119, 9.845], [7.334, 5.438, 5.672], [0.918, 10.482, 6.47], [5.293, 10.36, 8.2], [8.407, 6.592, 6.131], [3.147, 2.494, 6.039], [8.278, 2.568, 16.791], [8.321, 7.113, 10.688], [2.041, 4.934, 6.009], [6.105, 4.55, 7.922], [6.341, 0.931, 7.548], [5.337, 0.068, 9.836], [0.314, 2.493, 8.282], [7.405, 8.448, 8.127], [8.459, 0.488, 11.659], [0.814, 1.424, 7.192], [8.409, 8.034, 5.3], [5.873, 8.886, 7.739], [4.88, 5.14, 10.209], [0.693, 5.272, 6.876], [3.54, 9.423, 14.394], [5.844, 1.51, 11.902], [3.574, 0.929, 6.084], [9.287, 2.164, 8.676], [4.96, 2.647, 9.613], [3.861, 0.274, 7.56], [2.546, 8.359, 15.014], [2.281, 0.068, 5.572], [0.684, 9.546, 9.292], [1.871, 10.082, 11.892], [1.121, 5.221, 12.171], [6.254, 0.656, 15.689], [0.39, 6.507, 9.529], [9.024, 1.368, 10.183], [7.156, 0.766, 12.598], [9.826, 8.525, 13.242], [7.872, 6.982, 7.623], [10.147, 10.115, 5.521], [5.003, 0.852, 5.286], [9.072, 7.792, 11.992], [0.244, 8.085, 9.718], [0.218, 3.897, 7.541], [5.922, 1.587, 10.29], [2.465, 3.802, 15.035], [9.927, 5.966, 6.106], [1.153, 6.205, 8.104], [4.913, 7.604, 11.181], [7.592, 0.254, 5.295], [0.562, 9.468, 12.659], [3.555, 4.084, 8.049], [7.434, 1.786, 9.918], [5.132, 5.442, 12.811], [7.134, 6.166, 11.253], [1.076, 2.432, 11.14], [6.264, 4.364, 6.29], [5.484, 6.156, 11.347], [10.063, 0.094, 9.774], [1.742, 3.673, 11.966], [4.898, 4.13, 8.963], [9.961, 2.331, 11.269], [6.743, 2.852, 5.841], [3.355, 4.049, 6.424], [1.289, 5.871, 10.697], [0.94, 9.397, 7.674], [4.732, 4.597, 5.735], [8.635, 9.6, 5.823], [7.666, 8.311, 9.744], [4.498, 9.472, 20.899], [3.689, 9.448, 17.264], [7.377, 7.189, 14.345], [5.943, 0.636, 18.423], [9.421, 4.405, 17.342], [7.267, 0.726, 22.659], [1.969, 9.47, 20.693], [0.727, 2.472, 22.281], [7.266, 7.728, 22.67], [10.098, 5.164, 12.684], [7.266, 4.221, 22.665], [4.823, 4.226, 22.707], [6.959, 9.143, 15.023], [4.823, 7.72, 22.71], [4.502, 2.474, 20.894], [8.471, 7.927, 19.035], [6.478, 9.875, 13.042], [8.351, 4.008, 19.0], [6.306, 8.624, 16.949], [4.983, 8.644, 14.629], [5.972, 2.473, 22.288], [9.745, 9.472, 20.902], [6.732, 2.66, 15.298], [2.657, 5.934, 16.664], [4.504, 0.706, 16.852], [4.825, 0.725, 22.71], [7.218, 5.981, 20.71], [5.97, 9.472, 22.291], [8.743, 6.152, 16.435], [3.147, 7.656, 19.095], [7.14, 2.368, 18.566], [0.721, 5.973, 22.284], [1.961, 2.27, 18.584], [2.187, 9.496, 18.56], [7.766, 1.708, 13.767], [3.384, 7.722, 21.179], [5.966, 5.973, 22.291], [2.911, 4.26, 18.84], [10.219, 4.449, 15.341], [8.631, 7.724, 21.192], [3.609, 0.389, 15.015], [7.216, 9.474, 20.706], [3.939, 4.184, 16.416], [4.501, 5.974, 20.891], [10.079, 4.226, 22.712], [0.518, 3.108, 17.402], [2.02, 7.726, 22.657], [3.257, 0.749, 19.102], [9.747, 5.976, 20.898], [1.977, 6.113, 18.53], [7.288, 9.581, 18.456], [0.891, 0.54, 18.123], [3.387, 4.224, 21.176], [8.46, 0.787, 18.934], [0.054, 1.454, 15.133], [1.973, 2.475, 20.693], [5.736, 3.101, 17.208], [2.02, 4.219, 22.65], [9.051, 5.704, 14.311], [3.388, 0.723, 21.176], [8.634, 4.225, 21.19], [10.08, 0.724, 22.71], [9.749, 2.476, 20.898], [0.725, 9.47, 22.283], [8.744, 9.5, 16.874], [8.637, 0.724, 21.188], [2.02, 0.72, 22.647], [7.43, 4.483, 14.523], [9.556, 7.671, 17.449], [1.97, 5.979, 20.697], [10.078, 7.721, 22.714], [7.222, 2.478, 20.704], [2.197, 5.799, 13.206], [3.222, 2.274, 17.026], [9.77, 0.889, 16.994], [1.704, 1.192, 11.995], [10.346, 7.39, 14.317], [0.959, 8.092, 17.751], [5.063, 9.348, 11.735], [6.082, 5.823, 14.386], [9.668, 0.911, 13.498], [1.774, 6.65, 14.902], [0.015, 5.797, 18.282], [8.904, 9.574, 14.066], [3.533, 4.252, 13.398], [4.397, 7.729, 16.424], [0.912, 2.989, 15.452], [4.943, 3.416, 14.754], [5.035, 5.884, 15.868]]}, "structure_after_r2SCAN": {"cell_angstrom": [10.5, 10.5, 28.0], "elements": "O O O O Si O O Si Si Si O O Si O O O O Si Si O O O O O Si Si O Si O O O O O Si Si Si O Si Si Si Si O O O O O O Si O O O O O O O O O O Si Si Si O O Si O O Si O O O Si O O O O O Hf O O Hf O O O O Hf O O O O O O O Hf O Hf O Hf O O Hf O O Hf Hf Hf Hf O Hf Hf O O Hf O O Hf O O O O O O Hf Hf O Hf O O O O O Hf Hf Hf O O Hf O Hf O O Hf O O O O O Mg O O O Mg Ga Mg Mg O O Mg Mg Ga O O", "tags": "10110100000110001001000101100101011111111000110110010101111011101001000121111222212212211111221112221112111221121212212121112112121222221221122211111111111111111", "positions_angstrom": [[1.96, 9.76, 10.229], [8.428, 9.501, 7.432], [1.354, 2.48, 9.55], [3.219, 9.567, 12.556], [6.46, 1.243, 5.956], [9.297, 6.078, 9.792], [7.334, 5.438, 5.672], [0.918, 10.482, 6.47], [5.293, 10.36, 8.2], [8.407, 6.592, 6.131], [3.147, 2.494, 6.039], [8.136, 2.503, 16.546], [8.291, 7.067, 10.641], [2.041, 4.934, 6.009], [6.105, 4.55, 7.922], [6.341, 0.931, 7.548], [5.343, 0.074, 9.825], [0.314, 2.493, 8.282], [7.405, 8.448, 8.127], [8.365, 0.42, 11.53], [0.814, 1.424, 7.192], [8.409, 8.034, 5.3], [5.873, 8.886, 7.739], [4.84, 5.122, 10.196], [0.693, 5.272, 6.876], [3.463, 9.356, 14.259], [5.799, 1.531, 11.867], [3.574, 0.929, 6.084], [9.287, 2.164, 8.676], [4.919, 2.639, 9.584], [3.861, 0.274, 7.56], [2.385, 8.362, 14.835], [2.281, 0.068, 5.572], [0.635, 9.528, 9.268], [1.834, 10.036, 11.823], [1.07, 5.202, 12.09], [6.145, 0.593, 15.51], [0.353, 6.499, 9.499], [8.977, 1.347, 10.139], [7.092, 0.712, 12.504], [9.771, 8.503, 13.176], [7.872, 6.982, 7.623], [10.147, 10.115, 5.521], [5.003, 0.852, 5.286], [9.048, 7.707, 11.952], [0.177, 8.072, 9.694], [0.218, 3.897, 7.541], [5.904, 1.612, 10.264], [2.348, 3.753, 14.85], [9.927, 5.966, 6.106], [1.153, 6.205, 8.104], [4.898, 7.61, 10.999], [7.592, 0.254, 5.295], [0.514, 9.42, 12.561], [3.555, 4.084, 8.049], [7.405, 1.853, 9.882], [5.023, 5.506, 12.735], [7.097, 6.13, 11.212], [1.048, 2.384, 11.132], [6.264, 4.364, 6.29], [5.446, 6.176, 11.285], [10.016, 0.074, 9.728], [1.694, 3.65, 11.924], [4.898, 4.13, 8.963], [9.936, 2.23, 11.296], [6.743, 2.852, 5.841], [3.355, 4.049, 6.424], [1.281, 5.853, 10.631], [0.94, 9.397, 7.674], [4.732, 4.597, 5.735], [8.635, 9.6, 5.823], [7.659, 8.298, 9.734], [4.33, 9.376, 20.622], [3.568, 9.383, 17.043], [7.273, 7.166, 14.188], [5.812, 0.546, 18.225], [9.252, 4.328, 17.101], [7.099, 0.629, 22.381], [1.801, 9.374, 20.415], [0.559, 2.376, 22.004], [7.098, 7.632, 22.393], [10.029, 5.131, 12.519], [7.098, 4.125, 22.388], [4.655, 4.13, 22.43], [6.876, 9.11, 14.887], [4.655, 7.624, 22.432], [4.334, 2.378, 20.616], [8.362, 7.848, 18.765], [6.395, 9.829, 12.912], [8.194, 3.921, 18.756], [6.159, 8.524, 16.782], [4.884, 8.56, 14.494], [5.804, 2.376, 22.01], [9.577, 9.375, 20.624], [6.587, 2.607, 15.088], [2.529, 5.867, 16.445], [4.37, 0.657, 16.673], [4.656, 0.628, 22.432], [7.05, 5.885, 20.432], [5.802, 9.376, 22.013], [8.532, 6.038, 16.215], [2.984, 7.572, 18.822], [7.006, 2.271, 18.317], [0.553, 5.876, 22.006], [1.795, 2.177, 18.322], [2.024, 9.407, 18.277], [7.728, 1.653, 13.647], [3.215, 7.626, 20.901], [5.798, 5.877, 22.013], [2.771, 4.18, 18.581], [10.08, 4.399, 15.117], [8.462, 7.628, 20.915], [3.545, 0.346, 14.826], [7.048, 9.378, 20.428], [3.795, 4.115, 16.242], [4.332, 5.878, 20.613], [9.911, 4.13, 22.435], [0.371, 3.064, 17.176], [1.852, 7.629, 22.379], [3.097, 0.659, 18.83], [9.578, 5.88, 20.62], [1.804, 6.029, 18.28], [7.146, 9.489, 18.236], [0.734, 0.458, 17.842], [3.218, 4.127, 20.898], [8.333, 0.692, 18.66], [-0.026, 1.404, 14.916], [1.805, 2.379, 20.415], [5.577, 2.979, 16.995], [1.852, 4.123, 22.372], [8.905, 5.657, 14.095], [3.22, 0.626, 20.899], [8.466, 4.128, 20.913], [9.912, 0.628, 22.433], [9.581, 2.38, 20.621], [0.557, 9.374, 22.005], [8.548, 9.406, 16.583], [8.469, 0.628, 20.91], [1.852, 0.624, 22.369], [7.303, 4.427, 14.297], [9.397, 7.573, 17.153], [1.802, 5.883, 20.42], [9.909, 7.624, 22.437], [7.054, 2.382, 20.426], [2.112, 5.81, 13.126], [3.064, 2.205, 16.794], [9.621, 0.794, 16.704], [1.706, 1.148, 11.954], [10.213, 7.365, 14.286], [0.797, 8.013, 17.458], [5.002, 9.327, 11.612], [5.982, 5.809, 14.302], [9.618, 0.897, 13.279], [1.63, 6.657, 14.792], [-0.153, 5.74, 18.006], [8.827, 9.578, 13.913], [3.447, 4.244, 13.251], [4.324, 7.652, 16.311], [0.788, 2.958, 15.239], [4.817, 3.394, 14.559], [4.965, 5.806, 15.792]]}, "run_times": ["melt and quench of 2 cells with the learned potential PET-MAD, 64 runs (161 atoms): 2,047 to 5,762 s each on 4 vCPUs (AMD EPYC, Intel Xeon).", "r²SCAN relaxation, 128 runs (161 atoms): 95 to 1,109 s each on 16 vCPUs (AMD EPYC, Intel Xeon).", "HSE06 single point, 4 runs (161 atoms): 437 to 727 s each on 16 vCPUs (AMD EPYC, Intel Xeon)."]}